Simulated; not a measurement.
{"formula": "YAgSe2", "space_group": "P-42_1m", "property": "surface energy and band edges", "of": {"face": "(1 0 0)", "termination": "Se, with YAg at 1.37 Å beneath it as cut"}, "method": {"name": "r²SCAN on a slab, with HSE06 for the band edges that are marked so", "program": "dft", "known_error": "In our tests on ten faces, ionisation energies were on average 0.4 eV off in HSE06 and 0.8 in r²SCAN, and up to 1.1 and 1.7 too low (MgO), and seven faces' affinities 0.3 and 0.4 eV off on average, and up to 0.9 and 1.2; the surface energy is untested."}, "notes": ["The cut breaks 6.9 Ag–Se (2.71 Å) and 6.9 Y–Se (2.87 Å) bonds per nm², for the two new faces together.", "The slab is bare and stoichiometric. A learned potential (PET-OMat) chose its cut and starting positions, from which r²SCAN relaxed it, with its middle held. A reconstruction may have been missed.", "The remaining notes are on the crystal's structure and ground state.", "r²SCAN puts Cu's and Ag's filled d levels too high, so such a compound's gap is typically 0.6 to 1.1 eV too narrow, and can close."], "structure": {"cell": {"a": 6.781, "c": 4.281}, "sites": [["Ag", "2a", 0, 0, 0], ["Y", "2c", 0, 0.5, 0.2171], ["Se", "4e", 0.2015, 0.7015, 0.7245]], "relaxed_in": "r²SCAN", "starting_structure": "a calculated one from the Alexandria database", "slab": {"atoms": 24, "thickness_A": 20.3, "surface_cell": {"a": 4.28, "b": 6.78, "gamma": 90.0}}}, "values": {"surface_energy_J_per_m2": 0.56, "ionisation_energy_eV": 5.98, "electron_affinity_eV": 4.63, "ionisation_energy_hse06_eV": 6.29, "electron_affinity_hse06_eV": 4.46, "gap_at_face_eV": 1.36, "tensile_surface_stress_averaged_over_directions_N_per_m": 0.7, "outer_atoms_move_out_from_slab_middle_A": {"Se": 0.18}}, "ground_state": {"method": "r²SCAN", "program": "dft", "energy_above_hull_meV_per_atom": 0, "magnetic_order": "none"}, "run_times": {"this_property": ["The learned potential PET-OMat, first guess at the structure, which DFT may not use (8 atoms): 10 s on 4 vCPUs (AMD EPYC).", "The learned potential PET-OMat, screening and relaxations of candidate slabs, 3 runs (at most 128 atoms): from 46 s (1 face) to 3.5 min (12 faces) on 16 vCPUs (AMD EPYC), summing to 5.3 min.", "r²SCAN relaxation in a fixed cell, 6 runs (cell with vacuum): from 14 s (24 atoms, 9 k-points, 4 steps) to 78 s (40 atoms, 8 k-points, 6 steps) on 16 vCPUs (Intel Xeon), summing to 3.3 min.", "r²SCAN single point, 11 runs: from 7 s (8 atoms, 60 k-points) to 74 s (24 atoms, 15 k-points, cell with vacuum) on 4 vCPUs (Intel Xeon), summing to 4.4 min.", "r²SCAN single point (40 atoms, 15 k-points, cell with vacuum): 63 s on 16 vCPUs (Intel Xeon).", "r²SCAN single point with band energies, 3 runs (cell with vacuum): from 34 s (40 atoms, 9 k-points, bands at 10 k-points) to 65 s (24 atoms, 15 k-points, bands at 26 k-points) on 16 vCPUs, summing to 2.5 min.", "r²SCAN single point with band energies, 2 runs (8 atoms, bands at 1 k-point): 8 s (108 k-points) and 8 s (45 k-points) on 4 vCPUs (Intel Xeon).", "HSE06 single point with band energies (8 atoms, 108 k-points, bands at 3 k-points): 40 s on 16 vCPUs (AMD EPYC).", "HSE06 single point, 3 runs (cell with vacuum): from 34 s (16 atoms, 6 k-points) to 2.0 min (24 atoms, 6 k-points) on 16 vCPUs (Intel Xeon), summing to 3.4 min.", "Together these used 4.6 vCPU-hours.", "These runs were for 3 cuts of its faces together."]}}